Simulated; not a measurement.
{"material": "Cd(0001) on HfO₂(−111) (baddeleyite structure)", "family": "metal films on oxides and halides", "design": {"metal": "Cd(0001)", "substrate": "HfO2(-111)"}, "interface": "Cd(0001) on HfO₂(−111) (baddeleyite structure)", "metal_structure": "hcp", "model": "A clean film on a clean face, at 0 K. It is strained to a common cell with at least six of its atoms to a layer, and never to a smaller one or a multiple of that, even where the two lattices match, so it usually meets the face at many different sites. The work of adhesion is the work to part them, or twice the metal's surface energy if that is less. The contact angle follows from it by the Young–Dupré equation.", "method": "r²SCAN+rVV10 with PAW at 450 eV, in the DFT code. The learned potential PET-MAD searched for the face's reconstruction and the film's placing, and DFT relaxed the lowest that it found, with the ceramic's lower half held and the film's outer layers rigid. There is no dipole correction. Each material's crystal and surface energy, and an insulator's band edges, were calculated once beforehand, and aren't among this design's timed runs.", "check_against_measurements": {"summary": "The work of adhesion was compared with published wetting, mostly read at second hand (Harding 1970, Ogino 1973, Li 1992, Gladkikh 2015, and others). Nearly all is of liquid drops, whose works were divided by 0.78, the median ratio of the liquids' measured tensions to the calculated surface energies. On 46 pairs, changes were 0.73 J/m² off, against 0.84 for predicting none, but changes of substrate alone were no better than predicting none, and Fe, Co and Ni on silica came out about 1 J/m² too low. So the least change is supported only for a change of metal. A single contact angle, fitted to all pairs, does better, at 0.60. Pairs that reacted in the laboratory were left out, though some are allowed here, such as Ti on MgO. The angle was not scored, and the height and the barrier are unchecked. Three pairs that were found later, on Y₂O₃ and BaTiO₃, were missed by 0.4 to 0.6 J/m², and leave those figures nearly as they are. Only 16 of the listed crystals were compared, so the rest are unchecked, as are films of Sb, Bi and compounds.", "properties": {"work of adhesion": {"bar": "missed, with an error in a change of 0.73 J/m² where at most 0.45 was allowed, and 73% of signs right where 80% were needed", "least_change_taken_as_resolved": "0.8 J/m²"}}, "failed": {"a work of adhesion's change between two substrates": "an error in a change of 0.68 J/m², against a bar of 0.45 and 0.60 for predicting no change"}}, "known_limit": "The work to part is the strained film's, while the metal's surface energy is the unstrained one. The contact angle, the cap on the work of adhesion and any interface energy therefore mix the two, and may be biased where the strain changes the film's area by over 5%, as it does in this cell. The size of that bias wasn't calculated.", "work_of_adhesion_J_per_m2": 0.62, "work_to_part_J_per_m2": 0.62, "work_to_part_before_sides_relax_J_per_m2": 0.73, "work_to_part_by_PET_MAD_J_per_m2": 0.35, "given_back_as_sides_relax_J_per_m2": {"film": 0.04, "ceramic": 0.06}, "contact_angle_degrees": 69, "metal_surface_energy_J_per_m2": 0.46, "ceramic_surface_energy_mean_of_both_faces_J_per_m2": 1.49, "first_layer_above_highest_ceramic_atom_angstrom": 2.46, "first_layer_to_nearest_ceramic_atom": {"Cd–O": {"least_angstrom": 2.3, "mean_angstrom": 3.17, "film_atoms": 19, "film_atoms_near_the_least": 5, "near_means_within_angstrom": 0.35}, "Cd–Hf": {"least_angstrom": 3.35, "mean_angstrom": 3.92, "film_atoms": 19, "film_atoms_near_the_least": 8, "near_means_within_angstrom": 0.35}}, "in_the_top_angstrom_of_a_cell_of_the_bare_face": "4 O and 1 Hf", "area_angstrom2": 131.0, "film_principal_strains": [-0.0325, -0.0667], "angle_as_laid_between_film_shortest_in_plane_bond_and_face_shortest_repeat_degrees": 21.1, "k_mesh": [4, 2, 1], "electron_barrier_with_HSE06_edges_eV": 1.42, "ceramic_HSE06_gap_on_its_mesh_eV": 5.71, "barrier_range_over_the_middle_atoms_eV": 0.91, "barrier_definition": "The bulk's HSE06 conduction edge, lined up on the electrostatic potential at the slab's middle atoms, less the slab's r²SCAN+rVV10 Fermi level. The range is the span of those atoms' line-ups. That span is between single sites of a thin, relaxed slab, and isn't the mean's error. In 173 test designs the innermost atoms alone moved the mean by at most about 0.25 eV.", "bulk_HSE06_and_r2SCAN_edges_seconds_on_16_CPUs": 60, "crystals": ["HfO₂ is indexed in P21/c, with a = 5.092 Å, b = 5.184 Å, c = 5.259 Å, β = 99.3°, as DFT relaxed it."], "structure_relaxed_by_PET_MAD": {"cell_angstrom": [[-3.48, 6.513, 0.0], [-16.626, -6.513, 0.0], [0.0, 0.0, 31.552]], "elements": ["O", "O", "O", "O", "O", "O", "O", "O", "O", "Hf", "Hf", "Hf", "O", "O", "O", "Hf", "Hf", "Hf", "Hf", "Hf", "Hf", "O", "O", "O", "Hf", "Hf", "Hf", "O", "O", "O", "O", "O", "O", "O", "O", "O", "O", "O", "O", "O", "O", "O", "O", "O", "O", "Hf", "Hf", "Hf", "O", "O", "O", "Hf", "Hf", "Hf", "Hf", "Hf", "Hf", "O", "O", "O", "Hf", "Hf", "Hf", "O", "O", "O", "O", "O", "O", "O", "O", "O", "O", "O", "O", "O", "O", "O", "O", "O", "O", "Hf", "Hf", "Hf", "O", "O", "O", "Hf", "Hf", "Hf", "Hf", "Hf", "Hf", "O", "O", "O", "Hf", "Hf", "Hf", "O", "O", "O", "O", "O", "O", "O", "O", "O", "Cd", "Cd", "Cd", "Cd", "Cd", "Cd", "Cd", "Cd", "Cd", "Cd", "Cd", "Cd", "Cd", "Cd", "Cd", "Cd", "Cd", "Cd", "Cd", "Cd", "Cd", "Cd", "Cd", "Cd", "Cd", "Cd", "Cd", "Cd", "Cd", "Cd", "Cd", "Cd", "Cd", "Cd", "Cd", "Cd", "Cd", "Cd", "Cd", "Cd", "Cd", "Cd", "Cd", "Cd", "Cd", "Cd", "Cd", "Cd", "Cd", "Cd", "Cd", "Cd", "Cd", "Cd", "Cd", "Cd", "Cd", "Cd", "Cd", "Cd", "Cd", "Cd", "Cd", "Cd", "Cd", "Cd", "Cd", "Cd", "Cd", "Cd", "Cd", "Cd", "Cd", "Cd", "Cd", "Cd"], "positions_angstrom": [[-11.702, 1.59, 5.5], [-4.999, 1.59, 5.5], [-14.924, -4.924, 5.5], [-8.753, 2.442, 5.941], [-2.051, 2.442, 5.941], [-11.975, -4.071, 5.941], [-6.738, -0.733, 6.031], [-3.516, 5.781, 6.031], [-13.44, -0.733, 6.031], [-6.756, 1.502, 6.378], [-16.68, -5.011, 6.378], [-13.458, 1.502, 6.378], [-6.609, 3.618, 6.38], [-16.533, -2.896, 6.38], [-9.831, -2.896, 6.38], [-8.599, 4.388, 6.647], [-18.523, -2.125, 6.647], [-11.821, -2.125, 6.647], [-5.298, 5.097, 6.925], [-15.222, -1.416, 6.925], [-8.52, -1.416, 6.925], [-3.756, -0.54, 6.684], [-17.16, -0.54, 6.684], [-10.458, -0.54, 6.684], [-10.348, 1.513, 6.936], [-3.646, 1.513, 6.936], [-13.57, -5.0, 6.936], [-10.55, 3.661, 7.434], [-3.848, 3.661, 7.434], [-13.772, -2.853, 7.434], [-8.352, 0.548, 7.64], [-1.65, 0.548, 7.64], [-15.055, 0.548, 7.64], [-12.287, 1.445, 7.983], [-5.585, 1.445, 7.983], [-15.509, -5.068, 7.983], [-8.364, 4.091, 8.615], [-18.288, -2.422, 8.615], [-11.586, -2.422, 8.615], [-5.583, 4.788, 8.985], [-15.507, -1.725, 8.985], [-8.805, -1.725, 8.985], [-10.072, 1.727, 9.221], [-3.37, 1.727, 9.221], [-13.294, -4.787, 9.221], [-6.836, -2.6, 9.527], [-3.614, 3.913, 9.527], [-13.538, -2.6, 9.527], [-6.632, -0.571, 9.63], [-3.41, 5.942, 9.63], [-13.334, -0.571, 9.63], [-8.576, 0.314, 9.787], [-1.874, 0.314, 9.787], [-15.278, 0.314, 9.787], [-12.046, 0.984, 9.957], [-5.344, 0.984, 9.957], [-15.268, -5.53, 9.957], [-7.281, 1.891, 10.128], [-17.203, -4.627, 10.126], [-13.984, 1.889, 10.131], [-7.099, 3.921, 10.222], [-17.018, -2.6, 10.214], [-10.324, -2.595, 10.223], [-3.824, -0.426, 10.568], [-17.222, -0.426, 10.554], [-10.523, -0.424, 10.564], [-11.811, 3.025, 10.796], [-5.105, 3.026, 10.791], [-15.03, -3.493, 10.787], [-9.037, 3.741, 11.164], [-2.328, 3.73, 11.153], [-12.257, -2.759, 11.163], [-1.635, -0.086, 11.808], [-15.03, -0.092, 11.816], [-8.33, -0.08, 11.81], [-12.258, 0.743, 12.149], [-5.555, 0.752, 12.143], [-15.471, -5.777, 12.139], [-6.841, 4.171, 12.353], [-16.752, -2.332, 12.333], [-10.068, -2.336, 12.359], [-3.589, -0.186, 12.781], [-17.002, -0.192, 12.747], [-10.299, -0.178, 12.758], [-10.165, 1.855, 13.116], [-3.463, 1.848, 13.132], [-13.376, -4.659, 13.061], [-12.095, 2.733, 12.843], [-5.38, 2.739, 12.838], [-15.311, -3.778, 12.838], [-8.793, 3.441, 13.121], [-2.077, 3.416, 13.104], [-12.017, -3.078, 13.13], [-7.313, -2.288, 13.39], [-4.078, 4.226, 13.37], [-14.012, -2.283, 13.4], [-3.897, 6.317, 13.38], [-13.864, -0.184, 13.408], [-7.126, -0.199, 13.386], [-7.162, 2.043, 13.772], [-17.106, -4.472, 13.703], [-13.888, 2.032, 13.745], [-5.152, -1.126, 13.823], [-18.542, -1.15, 13.821], [-11.849, -1.111, 13.857], [-2.213, -0.278, 14.29], [-15.67, -0.263, 14.305], [-8.934, -0.272, 14.274], [-23.961, -1.829, 17.464], [-26.716, -0.712, 17.297], [-21.822, -0.089, 16.489], [-24.422, 0.955, 17.167], [-27.025, 2.033, 16.428], [-16.629, 0.446, 16.315], [-19.454, 1.619, 16.635], [-22.084, 2.587, 17.472], [-21.289, -2.776, 17.198], [-14.485, 2.286, 16.617], [-17.204, 3.281, 16.781], [-19.853, 4.359, 17.533], [-18.989, -1.158, 16.636], [-9.58, 2.997, 17.14], [-12.36, 4.096, 17.304], [-15.039, 5.086, 16.49], [-14.1, -0.427, 17.647], [-12.711, 6.774, 16.438], [-11.848, 1.282, 17.183], [-22.432, -1.496, 20.378], [-25.13, -0.486, 20.027], [-20.27, 0.237, 19.499], [-22.858, 1.243, 20.465], [-25.551, 2.258, 20.195], [-15.363, 0.97, 20.378], [-17.967, 1.932, 19.565], [-20.59, 2.936, 20.437], [-19.789, -2.506, 20.018], [-13.07, 2.584, 19.884], [-15.713, 3.692, 19.591], [-18.361, 4.65, 20.406], [-17.631, -0.736, 20.426], [-24.747, -3.25, 20.328], [-10.795, 4.296, 20.522], [-13.473, 5.316, 20.406], [-16.109, 6.38, 20.468], [-27.833, 0.519, 19.93], [-10.372, 1.56, 19.905], [-24.107, -1.736, 23.266], [-26.773, -0.708, 23.266], [-21.848, -0.022, 23.266], [-24.514, 1.006, 23.266], [-27.18, 2.035, 23.266], [-16.923, 0.664, 23.266], [-19.589, 1.692, 23.266], [-22.255, 2.72, 23.266], [-21.441, -2.764, 23.266], [-14.664, 2.378, 23.266], [-17.33, 3.406, 23.266], [-19.996, 4.434, 23.266], [-19.182, -1.05, 23.266], [-9.74, 3.063, 23.266], [-12.406, 4.092, 23.266], [-15.072, 5.12, 23.266], [-14.258, -0.365, 23.266], [-12.813, 6.834, 23.266], [-11.999, 1.349, 23.266], [-22.466, -1.508, 26.052], [-25.131, -0.479, 26.052], [-20.207, 0.206, 26.052], [-22.873, 1.235, 26.052], [-25.538, 2.263, 26.052], [-15.282, 0.892, 26.052], [-17.948, 1.92, 26.052], [-20.614, 2.949, 26.052], [-19.8, -2.536, 26.052], [-13.023, 2.606, 26.052], [-15.689, 3.635, 26.052], [-18.355, 4.663, 26.052], [-17.541, -0.822, 26.052], [-24.724, -3.222, 26.052], [-10.764, 4.32, 26.052], [-13.43, 5.349, 26.052], [-16.096, 6.377, 26.052], [-27.797, 0.549, 26.052], [-10.357, 1.578, 26.052]]}, "structure_relaxed_by_DFT": {"cell_angstrom": [[-3.48, 6.513, 0.0], [-16.626, -6.513, 0.0], [0.0, 0.0, 31.552]], "elements": ["O", "O", "O", "O", "O", "O", "O", "O", "O", "Hf", "Hf", "Hf", "O", "O", "O", "Hf", "Hf", "Hf", "Hf", "Hf", "Hf", "O", "O", "O", "Hf", "Hf", "Hf", "O", "O", "O", "O", "O", "O", "O", "O", "O", "O", "O", "O", "O", "O", "O", "O", "O", "O", "Hf", "Hf", "Hf", "O", "O", "O", "Hf", "Hf", "Hf", "Hf", "Hf", "Hf", "O", "O", "O", "Hf", "Hf", "Hf", "O", "O", "O", "O", "O", "O", "O", "O", "O", "O", "O", "O", "O", "O", "O", "O", "O", "O", "Hf", "Hf", "Hf", "O", "O", "O", "Hf", "Hf", "Hf", "Hf", "Hf", "Hf", "O", "O", "O", "Hf", "Hf", "Hf", "O", "O", "O", "O", "O", "O", "O", "O", "O", "Cd", "Cd", "Cd", "Cd", "Cd", "Cd", "Cd", "Cd", "Cd", "Cd", "Cd", "Cd", "Cd", "Cd", "Cd", "Cd", "Cd", "Cd", "Cd", "Cd", "Cd", "Cd", "Cd", "Cd", "Cd", "Cd", "Cd", "Cd", "Cd", "Cd", "Cd", "Cd", "Cd", "Cd", "Cd", "Cd", "Cd", "Cd", "Cd", "Cd", "Cd", "Cd", "Cd", "Cd", "Cd", "Cd", "Cd", "Cd", "Cd", "Cd", "Cd", "Cd", "Cd", "Cd", "Cd", "Cd", "Cd", "Cd", "Cd", "Cd", "Cd", "Cd", "Cd", "Cd", "Cd", "Cd", "Cd", "Cd", "Cd", "Cd", "Cd", "Cd", "Cd", "Cd", "Cd", "Cd"], "positions_angstrom": [[-11.702, 1.59, 5.5], [-4.999, 1.59, 5.5], [-14.924, -4.924, 5.5], [-8.753, 2.442, 5.941], [-2.051, 2.442, 5.941], [-11.975, -4.071, 5.941], [-6.738, -0.733, 6.031], [-3.516, 5.781, 6.031], [-13.44, -0.733, 6.031], [-6.756, 1.502, 6.378], [-16.68, -5.011, 6.378], [-13.458, 1.502, 6.378], [-6.609, 3.618, 6.38], [-16.533, -2.896, 6.38], [-9.831, -2.896, 6.38], [-8.599, 4.388, 6.647], [-18.523, -2.125, 6.647], [-11.821, -2.125, 6.647], [-5.298, 5.097, 6.925], [-15.222, -1.416, 6.925], [-8.52, -1.416, 6.925], [-3.756, -0.54, 6.684], [-17.16, -0.54, 6.684], [-10.458, -0.54, 6.684], [-10.348, 1.513, 6.936], [-3.646, 1.513, 6.936], [-13.57, -5.0, 6.936], [-10.55, 3.661, 7.434], [-3.848, 3.661, 7.434], [-13.772, -2.853, 7.434], [-8.352, 0.548, 7.64], [-1.65, 0.548, 7.64], [-15.055, 0.548, 7.64], [-12.287, 1.445, 7.983], [-5.585, 1.445, 7.983], [-15.509, -5.068, 7.983], [-8.364, 4.091, 8.615], [-18.288, -2.422, 8.615], [-11.586, -2.422, 8.615], [-5.583, 4.788, 8.985], [-15.507, -1.725, 8.985], [-8.805, -1.725, 8.985], [-10.072, 1.727, 9.221], [-3.37, 1.727, 9.221], [-13.294, -4.787, 9.221], [-6.836, -2.6, 9.527], [-3.614, 3.913, 9.527], [-13.538, -2.6, 9.527], [-6.632, -0.571, 9.63], [-3.41, 5.942, 9.63], [-13.334, -0.571, 9.63], [-8.576, 0.314, 9.787], [-1.874, 0.314, 9.787], [-15.278, 0.314, 9.787], [-12.046, 0.984, 9.957], [-5.344, 0.984, 9.957], [-15.268, -5.53, 9.957], [-7.29, 1.891, 10.103], [-17.212, -4.63, 10.101], [-13.992, 1.888, 10.109], [-7.103, 3.918, 10.23], [-17.012, -2.607, 10.228], [-10.328, -2.599, 10.232], [-3.835, -0.428, 10.532], [-17.233, -0.431, 10.524], [-10.527, -0.424, 10.53], [-11.818, 3.025, 10.776], [-5.114, 3.025, 10.773], [-15.038, -3.499, 10.767], [-9.04, 3.745, 11.138], [-2.331, 3.733, 11.126], [-12.251, -2.742, 11.131], [-1.634, -0.145, 11.767], [-15.027, -0.157, 11.766], [-8.324, -0.132, 11.768], [-12.275, 0.745, 12.108], [-5.585, 0.746, 12.108], [-15.495, -5.785, 12.122], [-6.857, 4.148, 12.33], [-16.755, -2.358, 12.319], [-10.072, -2.357, 12.339], [-3.588, -0.206, 12.764], [-17.003, -0.21, 12.733], [-10.295, -0.19, 12.739], [-10.16, 1.85, 13.004], [-3.475, 1.832, 13.025], [-13.356, -4.669, 12.893], [-12.1, 2.722, 12.843], [-5.393, 2.726, 12.834], [-15.319, -3.802, 12.87], [-8.807, 3.432, 13.118], [-2.101, 3.4, 13.087], [-12.026, -3.101, 13.115], [-7.318, -2.296, 13.349], [-4.097, 4.201, 13.362], [-14.011, -2.295, 13.345], [-3.898, 6.298, 13.374], [-13.862, -0.196, 13.375], [-7.13, -0.208, 13.371], [-7.206, 2.025, 13.712], [-17.204, -4.504, 13.603], [-13.933, 1.998, 13.666], [-5.163, -1.126, 13.784], [-18.554, -1.17, 13.774], [-11.859, -1.104, 13.792], [-2.25, -0.303, 14.236], [-15.683, -0.264, 14.246], [-8.957, -0.269, 14.224], [-24.011, -1.788, 17.171], [-26.716, -0.695, 17.05], [-21.814, -0.066, 16.463], [-24.439, 0.992, 16.917], [-27.051, 2.06, 16.274], [-16.705, 0.475, 16.289], [-19.514, 1.655, 16.146], [-22.112, 2.629, 17.222], [-21.328, -2.763, 17.07], [-14.546, 2.278, 16.378], [-17.266, 3.324, 16.27], [-19.847, 4.312, 17.229], [-19.036, -1.114, 16.577], [-9.637, 3.055, 16.762], [-12.33, 4.067, 16.749], [-15.008, 5.077, 16.317], [-14.108, -0.455, 17.314], [-12.721, 6.812, 16.47], [-11.9, 1.294, 16.773], [-22.476, -1.527, 20.011], [-25.171, -0.531, 19.759], [-20.252, 0.232, 19.406], [-22.883, 1.219, 20.079], [-25.578, 2.222, 19.867], [-15.388, 1.041, 20.128], [-17.989, 1.945, 19.049], [-20.58, 2.943, 20.09], [-19.798, -2.514, 19.894], [-13.107, 2.58, 19.359], [-15.756, 3.724, 19.211], [-18.374, 4.675, 20.021], [-17.604, -0.711, 20.072], [-24.784, -3.297, 20.04], [-10.847, 4.231, 20.093], [-13.511, 5.276, 20.152], [-16.136, 6.41, 20.131], [-27.872, 0.48, 19.643], [-10.4, 1.509, 19.463], [-24.126, -1.732, 22.854], [-26.791, -0.704, 22.854], [-21.867, -0.018, 22.854], [-24.532, 1.01, 22.854], [-27.198, 2.039, 22.854], [-16.942, 0.668, 22.854], [-19.608, 1.696, 22.854], [-22.274, 2.724, 22.854], [-21.46, -2.76, 22.854], [-14.683, 2.382, 22.854], [-17.349, 3.41, 22.854], [-20.015, 4.438, 22.854], [-19.201, -1.046, 22.854], [-9.758, 3.067, 22.854], [-12.424, 4.096, 22.854], [-15.09, 5.124, 22.854], [-14.276, -0.361, 22.854], [-12.831, 6.838, 22.854], [-12.017, 1.353, 22.854], [-22.484, -1.504, 25.64], [-25.15, -0.475, 25.64], [-20.225, 0.21, 25.64], [-22.891, 1.239, 25.64], [-25.557, 2.267, 25.64], [-15.3, 0.896, 25.64], [-17.966, 1.924, 25.64], [-20.632, 2.953, 25.64], [-19.818, -2.532, 25.64], [-13.041, 2.61, 25.64], [-15.707, 3.638, 25.64], [-18.373, 4.667, 25.64], [-17.559, -0.818, 25.64], [-24.743, -3.218, 25.64], [-10.782, 4.324, 25.64], [-13.448, 5.352, 25.64], [-16.114, 6.381, 25.64], [-27.816, 0.553, 25.64], [-10.375, 1.582, 25.64]]}, "notes_on_the_results": {"warnings": ["In every placing that PET-MAD tried, some atom left its layer, so this interface is not abrupt."]}, "run_times": ["search of a film's placings with PET-MAD (184 atoms): 224 s on 16 vCPUs (AMD EPYC).", "r²SCAN+rVV10 relaxation of a slab, 6 runs (76 to 184 atoms): 203 to 5,652 s each on 16 vCPUs (AMD EPYC, Intel Xeon).", "r²SCAN+rVV10 levels of a slab (184 atoms): 286 s on 16 vCPUs (AMD EPYC)."]}